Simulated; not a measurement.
{"material": "amorphous Si₂Y₂O₇ on InGaAs₂", "family": "amorphous insulators on silicon, germanium and other cubic channels", "design": {"channel": "InGaAs2", "host": "Y", "guest": "Si", "share": 0.5, "nitrogen": 0}, "what": "one cell of amorphous Si₂Y₂O₇", "formula": "Y20O70Si20", "method": "Quenched from the melt with the learned potential PET-MAD, which also gave the vibrations, and relaxed with its cell in r²SCAN (our DFT code). The gap with vibrations is from one snapshot, so its difference from the gap at rest is noisy. A gap is at Γ. It passes over one filled level for every 20 anions, and up to as many empty ones that are spread over fewer than ten atoms. The optical permittivity is from r²SCAN in VASP.", "check_against_measurements": {"summary": "This method failed its check, against internal photoemission from one group on 12 channels and photoemission from seven groups on silicon. Between channels, a change in the insulator's conduction edge over the channel's valence edge was 0.68 eV off (root mean square), where 0.5 was allowed and predicting no change gives 0.70. A change of insulator was 0.69 eV off for electrons, against 0.64, and 0.87 for holes, against 0.92. Without silica, both were about twice as far off as predicting no change. Against internal photoemission, the conduction edges of insulators other than silica lay 0.5 eV too low on silicon, on average, and 0.5 eV too high on germanium. Barriers for holes were 0.7 eV too high on average, and Al₂O₃'s and HfO₂'s on silicon 0.9 to 2.3 eV too high. Nine of the alloy channels weren't compared, SiGe among them. The channel's gap, which the barrier for electrons subtracts, is unchecked, as are the density, the permittivity and the bonds.", "properties": {}}, "caveats": ["By our own rule, a cell is partly crystallised if its cations' strongest Bragg peak is over half a perfect crystal's. Glassy ones have 0.15 to 0.4 of it, and some lie between.", "The hybrid's gaps of these glasses can miss those of real films by about 2 eV either way. Silica's is 9.9 eV against a measured 8.9 (Afanas'ev and Stesmans, 2000)."], "quench_ps": 13.8, "partly_crystallised": false, "density_g_cm3": 3.764, "optical_permittivity_zz": 2.964, "gap_ev": {"r2scan": 4.839, "hse06": 5.887, "dielectric_dependent_pbe0": 7.452, "dielectric_dependent_pbe0_with_vibrations": 7.019}, "cations": {"Si": {"anions_around": 4.0, "median_bond_angstrom": 1.631}, "Y": {"anions_around": 6.65, "median_bond_angstrom": 2.329}}, "largest_force_left_ev_angstrom": 0.06, "structure_from_learned_potential": {"lattice_angstrom": [[11.56, 0.0, 0.0], [0.0, 11.56, 0.0], [0.0, 0.0, 11.56]], "sites_fractional": [["Si", 0.3966, 0.9995, 0.428], ["O", 0.3513, 0.011, 0.7337], ["O", 0.806, 0.7644, 0.9067], ["Y", 0.7486, 0.0691, 0.1572], ["O", 0.8758, 0.1188, 0.3029], ["Y", 0.5114, 0.2496, 0.3632], ["O", 0.1887, 0.9177, 0.8468], ["O", 0.1836, 0.7045, 0.0859], ["Y", 0.0244, 0.2585, 0.2754], ["O", 0.2281, 0.2048, 0.6924], ["O", 0.0629, 0.8126, 0.2513], ["O", 0.6239, 0.375, 0.035], ["O", 0.8684, 0.6001, 0.7534], ["Y", 0.0951, 0.5152, 0.1416], ["O", 0.9848, 0.0205, 0.7115], ["Si", 0.8378, 0.7716, 0.0473], ["O", 0.5695, 0.7592, 0.0068], ["Y", 0.0517, 0.3016, 0.6236], ["O", 0.5967, 0.9605, 0.7414], ["O", 0.6121, 0.6671, 0.2957], ["Y", 0.3513, 0.3743, 0.6383], ["O", 0.1846, 0.379, 0.519], ["O", 0.6186, 0.2614, 0.8228], ["Y", 0.8288, 0.4543, 0.0371], ["O", 0.2829, 0.5552, 0.6465], ["Si", 0.3319, 0.1198, 0.6491], ["O", 0.7605, 0.8846, 0.0832], ["Si", 0.073, 0.0643, 0.0784], ["O", 0.1504, 0.9408, 0.0883], ["Y", 0.5367, 0.7899, 0.6558], ["O", 0.9683, 0.3777, 0.157], ["O", 0.0932, 0.3626, 0.7945], ["Y", 0.5588, 0.4451, 0.8694], ["Si", 0.6376, 0.4071, 0.5648], ["Y", 0.484, 0.5651, 0.3811], ["O", 0.699, 0.8357, 0.5081], ["Si", 0.0085, 0.7216, 0.3431], ["Si", 0.7403, 0.2162, 0.8754], ["O", 0.8181, 0.6288, 0.5301], ["O", 0.5343, 0.4355, 0.6565], ["O", 0.9444, 0.2256, 0.481], ["O", 0.7562, 0.0605, 0.4964], ["Si", 0.3122, 0.985, 0.8665], ["O", 0.6757, 0.9542, 0.3066], ["O", 0.9054, 0.8326, 0.6061], ["Y", 0.1992, 0.2531, 0.8977], ["Si", 0.0969, 0.8095, 0.1147], ["O", 0.8002, 0.6626, 0.1249], ["O", 0.9779, 0.0031, 0.4795], ["O", 0.4237, 0.5294, 0.0036], ["Si", 0.3135, 0.4778, 0.9395], ["Si", 0.8861, 0.1046, 0.4406], ["O", 0.4545, 0.69, 0.5207], ["Si", 0.9998, 0.9387, 0.6026], ["O", 0.9817, 0.4783, 0.6181], ["O", 0.9752, 0.8028, 0.0429], ["Si", 0.7584, 0.6595, 0.8249], ["O", 0.174, 0.3842, 0.2921], ["O", 0.281, 0.5641, 0.3846], ["O", 0.2904, 0.7684, 0.7054], ["O", 0.4058, 0.8257, 0.167], ["Y", 0.6088, 0.9257, 0.9311], ["Y", 0.0516, 0.5486, 0.8151], ["O", 0.1333, 0.1495, 0.1692], ["O", 0.6405, 0.4854, 0.4493], ["O", 0.557, 0.0029, 0.0986], ["O", 0.9884, 0.5422, 0.9855], ["O", 0.0788, 0.1171, 0.9449], ["Y", 0.7766, 0.5846, 0.31], ["Si", 0.6677, 0.9601, 0.4424], ["O", 0.4584, 0.6515, 0.7896], ["O", 0.5356, 0.995, 0.4893], ["O", 0.4028, 0.8974, 0.9258], ["O", 0.4456, 0.2002, 0.6488], ["O", 0.7598, 0.4314, 0.6334], ["Y", 0.3762, 0.0029, 0.1316], ["O", 0.8735, 0.7705, 0.3785], ["Si", 0.1626, 0.8279, 0.742], ["Si", 0.8563, 0.5325, 0.6291], ["O", 0.5129, 0.4022, 0.248], ["Si", 0.2484, 0.4275, 0.402], ["O", 0.1322, 0.887, 0.616], ["Si", 0.3283, 0.6356, 0.7482], ["O", 0.3175, 0.0755, 0.5174], ["O", 0.7405, 0.4327, 0.2124], ["O", 0.381, 0.3746, 0.4353], ["O", 0.7314, 0.0957, 0.9561], ["Y", 0.2639, 0.7246, 0.4965], ["O", 0.3424, 0.8762, 0.414], ["O", 0.3585, 0.3857, 0.8413], ["Y", 0.3885, 0.7235, 0.0111], ["O", 0.9802, 0.5988, 0.2817], ["O", 0.6272, 0.2726, 0.5199], ["O", 0.711, 0.5515, 0.8982], ["O", 0.834, 0.2987, 0.933], ["Y", 0.6286, 0.1323, 0.6665], ["O", 0.4149, 0.0809, 0.3143], ["O", 0.3127, 0.0964, 0.9503], ["Si", 0.6249, 0.361, 0.1729], ["O", 0.0766, 0.7301, 0.7767], ["O", 0.6816, 0.7102, 0.724], ["Si", 0.8268, 0.7693, 0.5123], ["O", 0.8008, 0.1554, 0.7604], ["O", 0.0828, 0.7145, 0.4566], ["O", 0.2553, 0.5922, 0.8676], ["Y", 0.9149, 0.0473, 0.8794], ["O", 0.9346, 0.046, 0.0833], ["O", 0.2156, 0.415, 0.0142], ["Y", 0.598, 0.8141, 0.1833], ["O", 0.6395, 0.2259, 0.2184]]}, "structure_after_r2scan": {"lattice_angstrom": [[11.501, -0.026, 0.016], [-0.026, 11.5, 0.183], [0.016, 0.183, 11.543]], "sites_fractional": [["Si", 0.3955, 0.9995, 0.4248], ["O", 0.3519, 0.0037, 0.7278], ["O", 0.8075, 0.7721, 0.9018], ["Y", 0.7487, 0.074, 0.1552], ["O", 0.8768, 0.1232, 0.3005], ["Y", 0.5063, 0.248, 0.3703], ["O", 0.1884, 0.9136, 0.8465], ["O", 0.1828, 0.7085, 0.0905], ["Y", 0.0309, 0.253, 0.2669], ["O", 0.2259, 0.1975, 0.6871], ["O", 0.0535, 0.8165, 0.2466], ["O", 0.6201, 0.3721, 0.0368], ["O", 0.8688, 0.6005, 0.7568], ["Y", 0.0947, 0.5191, 0.1449], ["O", 0.9818, 0.0139, 0.7047], ["Si", 0.8398, 0.7753, 0.0435], ["O", 0.5705, 0.7603, 0.0091], ["Y", 0.0482, 0.2906, 0.6324], ["O", 0.6003, 0.9612, 0.7403], ["O", 0.6119, 0.6651, 0.2951], ["Y", 0.3402, 0.3718, 0.6488], ["O", 0.178, 0.3801, 0.5247], ["O", 0.6276, 0.2631, 0.8187], ["Y", 0.8274, 0.4602, 0.0387], ["O", 0.277, 0.5565, 0.6531], ["Si", 0.3333, 0.1184, 0.6458], ["O", 0.7625, 0.8876, 0.0785], ["Si", 0.0723, 0.0666, 0.0647], ["O", 0.1528, 0.9464, 0.0885], ["Y", 0.5337, 0.791, 0.6545], ["O", 0.9664, 0.3804, 0.1614], ["O", 0.1113, 0.3618, 0.7947], ["Y", 0.5609, 0.444, 0.8675], ["Si", 0.6329, 0.4078, 0.569], ["Y", 0.4815, 0.565, 0.3851], ["O", 0.6967, 0.8342, 0.5074], ["Si", 0.0043, 0.723, 0.3428], ["Si", 0.7522, 0.2212, 0.8714], ["O", 0.8179, 0.6247, 0.5331], ["O", 0.5255, 0.4346, 0.6555], ["O", 0.9473, 0.2229, 0.4814], ["O", 0.7565, 0.0598, 0.4942], ["Si", 0.3118, 0.9832, 0.8625], ["O", 0.6772, 0.955, 0.3045], ["O", 0.9057, 0.8272, 0.6035], ["Y", 0.1951, 0.2526, 0.9193], ["Si", 0.0958, 0.8144, 0.1127], ["O", 0.806, 0.6634, 0.1223], ["O", 0.9788, 0.9994, 0.4726], ["O", 0.4267, 0.5302, 0.0104], ["Si", 0.3166, 0.4766, 0.9484], ["Si", 0.8874, 0.1047, 0.4385], ["O", 0.4535, 0.6899, 0.5212], ["Si", 0.0007, 0.9337, 0.5974], ["O", 0.9755, 0.4684, 0.6293], ["O", 0.9777, 0.8119, 0.0329], ["Si", 0.7593, 0.6647, 0.8238], ["O", 0.1745, 0.3814, 0.2953], ["O", 0.2774, 0.5639, 0.3862], ["O", 0.2957, 0.7691, 0.7082], ["O", 0.4075, 0.8264, 0.17], ["Y", 0.6087, 0.9277, 0.9298], ["Y", 0.0548, 0.5436, 0.8132], ["O", 0.1393, 0.1685, 0.1309], ["O", 0.6416, 0.4883, 0.4523], ["O", 0.5593, 0.0058, 0.0945], ["O", 0.9921, 0.5431, 0.9855], ["O", 0.0712, 0.106, 0.9258], ["Y", 0.7747, 0.5795, 0.3132], ["Si", 0.6679, 0.9605, 0.4404], ["O", 0.4623, 0.6444, 0.7881], ["O", 0.5348, 0.9941, 0.4847], ["O", 0.4029, 0.8974, 0.927], ["O", 0.4466, 0.1997, 0.6534], ["O", 0.7505, 0.4325, 0.6458], ["Y", 0.3786, 0.0046, 0.1273], ["O", 0.8687, 0.7696, 0.3774], ["Si", 0.1659, 0.8269, 0.7405], ["Si", 0.8527, 0.5289, 0.6369], ["O", 0.5101, 0.4015, 0.2522], ["Si", 0.2447, 0.4256, 0.407], ["O", 0.1355, 0.8867, 0.6128], ["Si", 0.3296, 0.6339, 0.7522], ["O", 0.3237, 0.0829, 0.5113], ["O", 0.7368, 0.4332, 0.2122], ["O", 0.3771, 0.3731, 0.4419], ["O", 0.7387, 0.0987, 0.9531], ["Y", 0.2606, 0.7208, 0.4995], ["O", 0.3367, 0.8774, 0.4179], ["O", 0.3605, 0.3837, 0.8528], ["Y", 0.3894, 0.7224, 0.0177], ["O", 0.9791, 0.5986, 0.2858], ["O", 0.6277, 0.2744, 0.5226], ["O", 0.7082, 0.5588, 0.9021], ["O", 0.836, 0.3129, 0.928], ["Y", 0.633, 0.1358, 0.669], ["O", 0.4128, 0.0797, 0.3071], ["O", 0.3122, 0.0958, 0.9422], ["Si", 0.6209, 0.36, 0.1755], ["O", 0.0792, 0.7267, 0.7737], ["O", 0.684, 0.7151, 0.7203], ["Si", 0.8241, 0.766, 0.5124], ["O", 0.8142, 0.1598, 0.7592], ["O", 0.0797, 0.7187, 0.4559], ["O", 0.2579, 0.5917, 0.8739], ["Y", 0.9094, 0.0237, 0.8734], ["O", 0.9362, 0.0494, 0.086], ["O", 0.2171, 0.4161, 0.026], ["Y", 0.6001, 0.8154, 0.1847], ["O", 0.6355, 0.2241, 0.2246]]}, "run_times": ["r²SCAN and HSE06 on the channel's crystal in our DFT code (8 atoms): 279 s on 16 vCPUs (AMD EPYC).", "melt, quench and vibrations of the glass with PET-MAD, 6 runs (110 atoms): 1,613 to 2,934 s each on 4 vCPUs (AMD EPYC).", "r²SCAN relaxation of the glass in our DFT code, 6 runs (110 atoms): 93 to 789 s each on 16 vCPUs (AMD EPYC, Intel Xeon).", "levels of the glass in our DFT code, once with HSE06 and twice with dielectric-dependent PBE0, 6 runs (110 atoms): 239 to 396 s each on 16 vCPUs (AMD EPYC, Intel Xeon).", "melt and quench of the insulator on the channel with PET-MAD, 10 runs (243 atoms): 724 to 1,472 s each on 16 vCPUs (AMD EPYC, Intel Xeon).", "r²SCAN relaxation of the stack in our DFT code, 10 runs (243 atoms): 233 to 810 s each on 16 vCPUs (AMD EPYC, Intel Xeon)."]}